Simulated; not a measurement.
{"formula": "SrCd2Sb2", "space_group": "P-3m1", "property": "lattice thermal conductivity", "of": {"temperature_K": 300}, "method": {"name": "the phonons' Boltzmann equation with three-phonon, four-phonon and isotope scattering, and wave-like tunnelling between branches, on forces from r²SCAN+rVV10", "program": "The DFT code, phono3py 4.13 and FourPhonon 1.3, with our own scripts for the force constants", "known_error": "In our test of r²SCAN near 300 K on 44 crystals that are bonded in three dimensions, it lay typically 13% above single crystals' measured values and 50% above polycrystals', and one in ten was off by a factor of 2."}, "notes": ["The conductivity is a mean over directions, for the perfect lattice as it is at 0 K, whether or not that survives to this temperature.", "The force constants were fitted to the forces in 114 randomly displaced supercells, with Born charges found by perturbation theory with r²SCAN.", "The strongest bonds set the cubic forces' share, which says little of a loosely held atom.", "The carriers' medians are weighted by the heat that each mode carries, and that of the free path needn't be the product of the other two. These medians follow whichever modes still carry the heat, so more scattering can raise them.", "Branches are counted from the lowest at each wavevector.", "The phonons' mesh has 2,601 wavevectors, and a listed mode's share of the heat is that of all its equivalent wavevectors together. The modes nearest Γ also stand for the longer waves that the mesh misses, so their shares, and those of the lowest frequencies, depend on the mesh.", "Tunnelling between branches is in the conductivity, and is left out of the shares of the heat and of the medians.", "Wavevectors q are in the reciprocal axes of the conventional cell.", "The values leave out spin–orbit coupling.", "The remaining notes are on the crystal's structure and ground state.", "The ground state's two gaps alone don't show whether spin–orbit coupling has inverted the bands.", "With spin–orbit coupling a gap in r²SCAN+rVV10 is usually too narrow, unless the bands are inverted, so it needn't be nearer the real one than the gap without."], "caution": "Some of these results are doubtful; see the notes after them.", "values": {"conductivity_W_per_m_K": 2.6, "conductivity_by_axis_W_per_m_K": {"a": 3.0, "b": 3.0, "c": 2.0}, "isotopically_pure_conductivity_W_per_m_K": 2.7, "conductivity_in_100_nm_grains_W_per_m_K": 1.6, "conductivity_by_axis_within_one_100_nm_grain_W_per_m_K": {"a": 1.9, "b": 1.9, "c": 1.1}, "frequency_below_which_heat_is_carried_in_100_nm_grains_cm-1": {"50%": 38, "90%": 103}, "percent_of_heat_by_the_lowest_three_branches_in_100_nm_grains": 74, "lattice_thermal_diffusivity_mm2_per_s": 2.0, "isochoric_heat_capacity_MJ_per_m3_K": 1.34, "heat_carriers": {"median_free_path_nm": 52, "median_speed_km_per_s": 1.7, "median_lifetime_ps": 28, "percent_of_heat_capacity_that_carries_half_the_heat": 0.88}, "frequency_below_which_heat_is_carried_cm-1": {"50%": 30, "90%": 66}, "percent_of_heat_by_frequency_cm-1": {"0 to 20": 30, "20 to 40": 40, "40 to 60": 17, "60 to 80": 3, "80 to 100": 2, "100 to 120": 5, "over 120": 2}, "percent_of_heat_by_branch": {"1": 26, "2": 32, "3": 26, "4": 5, "5": 3, "6": 0, "7 to 15": 9}, "modes_that_carry_the_most_heat": [{"branch": 3, "at": "q = (1/17, 0, 0)", "equivalent_wavevectors": 6, "frequency_cm-1": 18, "speed_km_per_s": 3.7, "lifetime_ps": 97, "percent_of_heat": 5.8}, {"branch": 2, "at": "q = (1/17, 0, 0)", "equivalent_wavevectors": 6, "frequency_cm-1": 10, "speed_km_per_s": 2.0, "lifetime_ps": 170, "percent_of_heat": 2.9}, {"branch": 3, "at": "q = (0, 1/17, 1/9)", "equivalent_wavevectors": 6, "frequency_cm-1": 21, "speed_km_per_s": 3.1, "lifetime_ps": 67, "percent_of_heat": 2.6}, {"branch": 3, "at": "q = (0, 0, 1/9)", "equivalent_wavevectors": 2, "frequency_cm-1": 16, "speed_km_per_s": 3.3, "lifetime_ps": 140, "percent_of_heat": 2.5}, {"branch": 2, "at": "q = (1/17, 0, 1/9)", "equivalent_wavevectors": 6, "frequency_cm-1": 13, "speed_km_per_s": 2.0, "lifetime_ps": 160, "percent_of_heat": 2.5}, {"branch": 1, "at": "q = (1/17, 0, 0)", "equivalent_wavevectors": 6, "frequency_cm-1": 8, "speed_km_per_s": 1.8, "lifetime_ps": 160, "percent_of_heat": 2.2}, {"branch": 2, "at": "q = (0, 1/17, 1/9)", "equivalent_wavevectors": 6, "frequency_cm-1": 14, "speed_km_per_s": 1.9, "lifetime_ps": 140, "percent_of_heat": 2.1}, {"branch": 1, "at": "q = (1/17, 0, 1/9)", "equivalent_wavevectors": 6, "frequency_cm-1": 12, "speed_km_per_s": 1.7, "lifetime_ps": 170, "percent_of_heat": 1.9}], "heat_capacity_weighted_anharmonic_linewidth_percent_of_frequency": 2.9, "cubic_forces_at_classical_thermal_displacements_percent_of_harmonic": 24, "four_phonon_percent_of_heat_carrying_phonons_scattering": 13, "tunnelling_percent_of_conductivity": 4}, "measured": ["Measured: thermal conductivity 2 W/(m K) (polycrystal, 300 K, less the electrons' part)."], "structure": {"cell": {"a": 4.723, "c": 7.816}, "sites": [["Sr", "1a", 0, 0, 0], ["Cd", "2d", "1/3", "2/3", 0.3691], ["Sb", "2d", "1/3", "2/3", 0.7496]], "relaxed_in": "r²SCAN+rVV10", "starting_structure": "a measured one from the Crystallography Open Database"}, "ground_state": {"method": "r²SCAN+rVV10", "program": "dft", "energy_above_hull_meV_per_atom": 0, "magnetic_order": "none"}, "notes_on_the_results": {"notes": ["The conductivity would be 15% higher without four-phonon scattering, and 1% lower in the relaxation-time approximation.", "Our own correction for the longest sound waves, which phono3py's mesh samples poorly, gives 11% of the conductivity.", "The grains' walls are taken to scatter every phonon. The conductivity in grains includes 0.10 W/(m K) of tunnelling, which was calculated again with the walls' scattering added to the modes' widths. The values by axis within one grain include tunnelling.", "Tunnelling isn't calculated again for the mean values without four-phonon scattering and with one isotope of each element, but is held at 0.10 W/(m K).", "By the fitted force constants, the lowest optical mode at Γ is 45 cm⁻¹, moving the atoms mostly perpendicular to c, with 54% of its kinetic energy on Cd and 46% on Sb; and the lowest mode of the waves that double the cell, at A, is 20 cm⁻¹, moving the atoms mostly perpendicular to c, with 46% of its kinetic energy on Sb, 37% on Cd and 17% on Sr. Under 40 cm⁻¹ the fit can be off by tens of cm⁻¹, and can hide a weak instability. A mode can be low because its atoms are heavy, so these shares needn't show which atom is held most loosely.", "A separate calculation of its harmonic spectrum, by frozen waves, found no imaginary mode at its own wavevectors.", "The remaining notes are on the crystal's structure and ground state.", "In r²SCAN+rVV10, a gap as narrow as this crystal's is often half the real one, or less."]}, "run_times": {"this_property": ["Drawing of randomly displaced supercells: 1 s on 4 vCPUs (AMD EPYC).", "r²SCAN+rVV10 single point, 118 runs: from 12 s (20 atoms, 3×3×3 k-mesh) to 1.9 min (30 atoms, 48 k-points) on 16 vCPUs, summing to 50 min.", "r²SCAN DFPT permittivity and Born charges with their ground state (5 atoms, 288 k-points, 1,125-point k-mesh for the density and further k-points of its own for the field's response): 60 s on 16 vCPUs (AMD EPYC).", "phono3py and FourPhonon, phonon Boltzmann transport with three-phonon scattering and randomly sampled four-phonon processes, after a fit of force constants to given forces (5 atoms, 2,601 three-phonon q-points): 3.4 min on 16 vCPUs (AMD EPYC).", "Together these used 15 vCPU-hours."]}}